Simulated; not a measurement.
{"material": "amorphous SiO₂/largely crystalline HfO₂ with an oxide layer of 75% Ho and 25% Gd", "family": "dipole layers between amorphous silica and largely crystalline hafnia", "design": {"dopant": "Ho", "codopant": "Gd", "share": 25}, "added_cations_1e14_per_cm2": {"Gd": 1.81, "Ho": 5.44}, "method": "Learned potentials made this structure. NEP89 quenched the two films, and PET-MAD relaxed them, and then, with every mass set to 25 u, melted the middle of the stack at 5000 K, held it at 3200 K for 4.5 ps, cooled it to 1400 K in 9 ps and then to 100 K, and relaxed it. r²SCAN in VASP at 420 eV (PAW, Γ point, dipole correction) then relaxed it for up to 12 steps, towards 0.12 eV/Å. Atoms tagged 0 stayed where the potentials put them, and those tagged 2 moved as one body. A threshold shift is the vacuum step of a blank, which is the same stack with a layer of HfO₂, less this stack's. The learned potential is poor for open 4f shells, so it melted Y in place of Gd, and only the DFT relaxation tells the two apart. There Gd is trivalent, with its 4f electrons held in the core, so their levels are left out of the gap. The learned potential is poor for open 4f shells, so it melted Y in place of Ho, and only the DFT relaxation tells the two apart. There Ho is trivalent, with its 4f electrons held in the core, so their levels are left out of the gap. Our DFT code has no PAW file of Eu, Gd or Yb with 4f in the core, so VASP calculated these cells. The undoped ones are our DFT code's.", "check_against_measurements": "This method missed its check: for six elements, differences between mean shifts were 0.32 V off, where 0.25 was allowed and predicting no change gives 0.44. That supports a large change's direction, and not its size. The other quantities are unchecked. Measured with Gd alone, in other stacks: about −0.35 V from a cap of unknown dose, though +0.11 V without the gate's silicon overlayer (Caraveo-Frescas et al., Applied Physics Letters, 2012). No measured shift was compared for Ho.", "limits": "There is no silicon channel, gate metal or fixed charge, and the layer was put at the interface by hand. The potentials have no explicit long-range electrostatics. PET-MAD's energies favour large dipoles more than r²SCAN's do, so it probably exaggerates differences between layers. The slab's free faces can set its gap. The melt's height is fixed by an assumed volume for each oxide, which the added thickness mostly repeats.", "note": "This is one small glass. Its step scatters from glass to glass by 0.6 to 1.2 V, depending on the layer, so only the mean of many is a prediction. A state's shares are of its weight inside VASP's PAW spheres, and another division would give other shares.", "caution": "Some of these results are doubtful; see the notes after them.", "zero_of_the_shifts": "The blank only adds HfO₂ to HfO₂, which should shift nothing, yet its vacuum step lies 0.26 ± 0.05 V from that of the stack with no layer, for an unknown cause. So the zero of these shifts is unsure by about that much, and those from the blank were mostly more negative than the measured ones. This layer's mean shift is negative from the blank and positive from the stack with no layer, so the calculation doesn't show which way it moves a threshold.", "threshold_shift_of_all_cells_V": {"mean": -0.245, "standard_error": 0.076, "cells": 127, "mean_from_the_stack_with_no_layer": 0.015}, "r2SCAN": {"vacuum_step_hafnia_less_silica_eV": -0.738, "slab_gap_eV": 3.89, "highest_filled_state_shares": {"Si": 0.0, "O": 0.89, "Hf": 0.01, "Gd": 0.06, "Ho": 0.04}, "lowest_empty_state_shares": {"Si": 0.0, "O": 0.17, "Hf": 0.83, "Gd": 0.0, "Ho": 0.0}, "threshold_shift_V": -0.802, "largest_force_left_eV_per_angstrom": 0.293, "dopants": {"Gd": {"effective_coordination_number": 4.91, "oxygen_bond_angstrom": 2.257, "share_of_its_oxygens_on_Si": 0.27, "share_of_its_oxygens_on_Hf": 0.82}, "Ho": {"effective_coordination_number": 5.47, "oxygen_bond_angstrom": 2.26, "share_of_its_oxygens_on_Si": 0.56, "share_of_its_oxygens_on_Hf": 0.52}}, "Si_O_Si_bridges": 40, "oxygens_on_one_Si": 15, "O_O_bonds": 0}, "structure_from_the_learned_potentials": {"cell_angstrom": [10.5, 10.5, 30.0], "elements": "Si O Si O O O O Si Si Si O Si Si O O O O O Si O O O Si Si O O Si O O Si Si O Si O O O O O Si O O Si O O O O O Si Si O O O O Si Si O O O O O O Si Si O O O O Si O Si O O O Hf Hf O Hf Hf O Hf Hf O O O O O O O O O Hf Hf Hf O O O O O O O Hf Hf Hf Hf O O O O Hf O O O Hf O O Hf O O O O O Hf O O O O O Hf O O O O Hf O Hf Hf Hf Hf O O O O O Hf O O Gd Gd O O Ho O O O Ho O Ho O Ho O O Ho O Ho", "tags": "11111001000011011001110101010110000100111000010100101100000111001011101122211121121121111122211112121112121211111212221211212212111211111211122111111111111111111111", "positions_angstrom": [[6.657, 5.373, 10.014], [1.633, 7.742, 13.686], [3.602, 1.85, 10.999], [0.434, 3.259, 11.937], [7.129, 0.919, 9.989], [4.228, 0.771, 6.42], [3.615, 0.023, 8.775], [0.518, 6.636, 10.512], [8.544, 1.323, 6.536], [1.654, 8.799, 7.04], [7.317, 7.693, 6.517], [6.32, 3.353, 6.572], [8.546, 6.013, 12.348], [5.016, 5.32, 10.105], [10.498, 6.438, 8.961], [4.898, 2.158, 10.107], [9.916, 5.948, 11.449], [3.289, 8.769, 6.871], [4.272, 9.977, 7.39], [5.71, 9.018, 11.526], [9.638, 0.155, 10.435], [8.594, 7.299, 13.308], [1.027, 1.058, 6.251], [6.397, 2.366, 9.591], [3.034, 5.487, 8.437], [3.526, 1.79, 18.114], [7.544, 6.204, 7.16], [0.906, 8.077, 11.1], [8.376, 9.32, 8.4], [6.098, 9.845, 15.73], [7.867, 3.143, 13.599], [3.107, 3.1, 7.546], [0.102, 6.146, 7.382], [7.594, 2.522, 5.988], [7.888, 10.376, 6.12], [7.093, 3.788, 10.06], [9.104, 5.886, 6.853], [1.35, 9.315, 8.582], [1.555, 3.864, 10.985], [8.576, 9.98, 13.208], [1.955, 5.634, 10.79], [2.081, 4.222, 8.081], [1.308, 1.248, 7.857], [0.946, 4.78, 7.074], [2.177, 1.953, 5.473], [7.284, 6.047, 11.341], [8.712, 1.345, 8.18], [4.366, 8.183, 11.608], [7.343, 9.203, 7.12], [6.665, 4.953, 6.58], [8.947, 2.58, 14.684], [1.139, 9.95, 5.993], [3.146, 9.173, 12.078], [3.578, 6.01, 9.872], [8.544, 0.18, 9.304], [5.803, 9.532, 7.512], [6.145, 2.661, 8.051], [0.892, 7.412, 6.732], [7.179, 6.339, 8.739], [3.027, 3.339, 11.348], [1.276, 3.679, 9.392], [8.655, 8.691, 14.187], [2.012, 0.276, 8.968], [4.918, 3.121, 5.735], [5.377, 0.101, 14.516], [10.025, 1.533, 5.891], [2.219, 1.085, 10.395], [1.603, 8.759, 12.456], [3.767, 7.57, 10.142], [3.613, 2.255, 6.246], [4.329, 6.922, 12.608], [9.688, 8.526, 15.435], [1.8, 9.496, 22.678], [8.806, 7.824, 23.808], [0.067, 5.388, 22.2], [0.122, 6.01, 20.262], [8.79, 2.444, 21.611], [9.164, 7.623, 20.022], [8.816, 4.398, 22.705], [3.181, 6.407, 14.176], [5.485, 8.267, 20.234], [7.057, 6.579, 23.936], [6.819, 6.325, 17.004], [7.002, 1.03, 21.388], [5.305, 1.432, 23.382], [3.502, 8.837, 20.572], [0.271, 1.246, 17.568], [3.165, 5.69, 20.201], [1.903, 9.556, 18.675], [5.366, 10.218, 19.325], [3.548, 0.097, 23.215], [7.049, 0.096, 23.227], [5.304, 7.833, 23.802], [0.261, 8.728, 20.495], [3.725, 0.955, 21.409], [2.973, 7.338, 16.017], [8.637, 1.285, 19.247], [3.559, 9.019, 24.518], [6.947, 2.963, 17.501], [8.807, 1.428, 23.398], [2.043, 1.799, 16.677], [4.766, 6.796, 16.906], [3.36, 0.222, 19.502], [3.567, 5.391, 22.198], [4.945, 4.775, 17.933], [1.806, 1.432, 23.38], [7.134, 3.522, 21.176], [1.796, 6.925, 22.001], [3.651, 3.839, 19.093], [3.525, 3.421, 21.162], [1.311, 6.934, 18.149], [9.699, 9.149, 18.234], [1.738, 2.471, 21.646], [5.317, 4.405, 22.695], [6.922, 0.211, 16.888], [0.046, 0.094, 23.225], [5.298, 6.924, 21.996], [3.557, 6.577, 23.939], [7.903, 2.07, 12.377], [0.052, 9.014, 24.527], [7.422, 8.568, 19.609], [7.294, 5.036, 18.472], [7.046, 9.017, 24.527], [2.125, 4.901, 13.773], [1.816, 4.402, 22.697], [0.057, 6.573, 23.945], [5.354, 2.509, 19.621], [7.072, 5.389, 22.198], [0.042, 3.425, 21.193], [1.696, 1.386, 19.935], [7.247, 8.833, 15.046], [5.306, 9.497, 22.666], [6.687, 1.203, 18.797], [3.622, 2.32, 15.455], [0.248, 5.172, 18.218], [0.026, 0.16, 19.338], [5.405, 2.519, 21.668], [1.803, 7.828, 23.807], [1.874, 3.909, 18.225], [8.974, 6.545, 18.288], [10.287, 0.861, 21.38], [8.81, 6.921, 22.0], [8.8, 9.492, 22.681], [1.969, 7.602, 19.982], [7.032, 5.96, 20.212], [10.405, 4.366, 16.393], [5.277, 3.529, 15.895], [1.215, 8.628, 16.618], [8.598, 4.63, 13.221], [2.343, 10.429, 16.046], [8.003, 8.28, 17.195], [5.346, 8.71, 16.571], [1.186, 2.017, 14.744], [4.227, 1.161, 12.294], [3.009, 0.686, 14.079], [4.672, 7.327, 18.816], [0.355, 3.93, 14.272], [9.06, 4.044, 18.648], [6.393, 0.314, 12.475], [6.401, 3.308, 14.133], [4.668, 5.534, 15.283], [9.109, 2.546, 16.974], [1.063, 10.204, 12.92], [9.962, 1.061, 12.362]]}, "structure_after_r2SCAN": {"cell_angstrom": [10.5, 10.5, 30.0], "elements": "Si O Si O O O O Si Si Si O Si Si O O O O O Si O O O Si Si O O Si O O Si Si O Si O O O O O Si O O Si O O O O O Si Si O O O O Si Si O O O O O O Si Si O O O O Si O Si O O O Hf Hf O Hf Hf O Hf Hf O O O O O O O O O Hf Hf Hf O O O O O O O Hf Hf Hf Hf O O O O Hf O O O Hf O O Hf O O O O O Hf O O O O O Hf O O O O Hf O Hf Hf Hf Hf O O O O O Hf O O Gd Gd O O Ho O O O Ho O Ho O Ho O O Ho O Ho", "tags": "11111001000011011001110101010110000100111000010100101100000111001011101122211121121121111122211112121112121211111212221211212212111211111211122111111111111111111111", "positions_angstrom": [[6.597, 5.357, 9.971], [1.444, 7.661, 13.714], [3.563, 1.85, 11.02], [0.314, 3.119, 11.844], [7.07, 0.847, 9.887], [4.228, 0.771, 6.42], [3.615, 0.023, 8.775], [0.448, 6.544, 10.514], [8.544, 1.323, 6.536], [1.654, 8.799, 7.04], [7.317, 7.693, 6.517], [6.32, 3.353, 6.572], [8.447, 5.918, 12.267], [4.964, 5.334, 10.081], [10.498, 6.438, 8.961], [4.897, 2.143, 10.179], [9.831, 5.803, 11.398], [3.289, 8.769, 6.871], [4.272, 9.977, 7.39], [5.537, 9.018, 11.592], [9.605, 0.164, 10.464], [8.527, 7.217, 13.19], [1.027, 1.058, 6.251], [6.386, 2.332, 9.597], [3.034, 5.487, 8.437], [3.162, 1.362, 17.88], [7.544, 6.204, 7.16], [0.768, 7.99, 11.103], [8.376, 9.32, 8.4], [5.787, 9.512, 15.624], [7.625, 3.019, 13.367], [3.107, 3.1, 7.546], [0.102, 6.146, 7.382], [7.594, 2.522, 5.988], [7.888, 10.376, 6.12], [7.057, 3.786, 10.032], [9.104, 5.886, 6.853], [1.35, 9.315, 8.582], [1.481, 3.799, 11.0], [8.322, 9.93, 13.21], [1.901, 5.601, 10.786], [2.081, 4.222, 8.081], [1.308, 1.248, 7.857], [0.946, 4.78, 7.074], [2.177, 1.953, 5.473], [7.178, 6.046, 11.304], [8.712, 1.345, 8.18], [4.205, 8.163, 11.622], [7.343, 9.203, 7.12], [6.665, 4.953, 6.58], [8.67, 2.356, 14.431], [1.139, 9.95, 5.993], [2.961, 9.116, 12.131], [3.515, 6.009, 9.887], [8.544, 0.18, 9.304], [5.803, 9.532, 7.512], [6.145, 2.661, 8.051], [0.892, 7.412, 6.732], [7.179, 6.339, 8.739], [2.976, 3.331, 11.369], [1.28, 3.664, 9.386], [8.382, 8.572, 14.089], [2.012, 0.276, 8.968], [4.918, 3.121, 5.735], [5.074, -0.079, 14.511], [10.025, 1.533, 5.891], [2.204, 1.08, 10.389], [1.411, 8.654, 12.458], [3.661, 7.582, 10.132], [3.613, 2.255, 6.246], [4.128, 6.849, 12.559], [9.336, 8.355, 15.384], [1.396, 8.962, 22.376], [8.402, 7.29, 23.507], [-0.337, 4.854, 21.898], [-0.27, 5.542, 19.986], [8.409, 1.921, 21.311], [8.789, 7.174, 19.768], [8.412, 3.864, 22.404], [2.942, 6.182, 14.032], [5.035, 7.876, 20.046], [6.653, 6.045, 23.634], [6.475, 5.901, 16.773], [6.558, 0.463, 21.065], [4.9, 0.898, 23.081], [3.053, 8.425, 20.345], [-0.148, 0.819, 17.303], [2.748, 5.16, 19.907], [1.483, 9.124, 18.417], [4.958, 9.789, 19.098], [3.143, -0.437, 22.914], [6.644, -0.438, 22.925], [4.9, 7.299, 23.5], [-0.096, 8.242, 20.266], [3.296, 0.482, 21.135], [2.726, 6.98, 15.888], [8.299, 0.929, 19.139], [3.155, 8.485, 24.217], [6.632, 2.566, 17.283], [8.403, 0.894, 23.097], [1.639, 1.541, 16.525], [4.463, 6.379, 16.765], [2.95, -0.225, 19.224], [3.163, 4.857, 21.897], [4.574, 4.358, 17.693], [1.402, 0.898, 23.079], [6.727, 2.941, 20.98], [1.391, 6.391, 21.7], [3.294, 3.374, 18.837], [3.126, 2.916, 20.878], [0.921, 6.517, 17.888], [9.168, 8.734, 18.177], [1.338, 1.958, 21.381], [4.913, 3.871, 22.394], [6.639, -0.191, 16.807], [-0.358, -0.44, 22.924], [4.893, 6.39, 21.694], [3.152, 6.043, 23.637], [7.714, 1.988, 12.118], [-0.352, 8.48, 24.225], [6.959, 7.984, 19.404], [6.988, 4.56, 18.191], [6.642, 8.483, 24.225], [1.765, 4.799, 13.515], [1.412, 3.868, 22.395], [-0.347, 6.039, 23.644], [4.989, 2.084, 19.359], [6.668, 4.855, 21.896], [-0.351, 2.918, 20.908], [1.31, 0.955, 19.619], [6.911, 8.556, 14.829], [4.902, 8.963, 22.365], [6.341, 0.755, 18.688], [3.16, 2.139, 15.28], [-0.094, 4.754, 18.002], [-0.362, -0.27, 19.09], [4.975, 2.006, 21.414], [1.399, 7.294, 23.505], [1.525, 3.421, 17.886], [8.615, 6.094, 18.031], [9.957, 0.367, 21.112], [8.405, 6.387, 21.699], [8.396, 8.958, 22.379], [1.576, 7.151, 19.724], [6.671, 5.333, 19.938], [10.024, 4.012, 16.184], [4.956, 3.158, 15.659], [0.965, 8.3, 16.309], [8.38, 4.516, 13.121], [2.054, 10.186, 15.866], [7.628, 7.843, 16.998], [5.098, 8.292, 16.415], [0.8, 1.771, 14.535], [4.086, 1.124, 12.336], [2.692, 0.476, 13.95], [4.209, 6.914, 18.644], [0.095, 3.742, 14.135], [8.751, 3.594, 18.402], [6.171, 0.315, 12.51], [6.127, 3.046, 13.855], [4.358, 5.193, 15.066], [8.749, 2.158, 16.719], [0.813, 10.072, 12.881], [9.771, 0.991, 12.455]]}, "notes_on_the_results": {"known_limit": "Where our DFT code holds a lanthanide's 4f shell in the core, it uses pslibrary's PAW files with an added f projector. That projector was set by agreement with VASP, so a repeat in VASP isn't wholly independent. "}, "run_times": ["melt and quench of 2 cells with the learned potential PET-MAD, 64 runs (164 atoms): 2,476 to 5,236 s each on 4 vCPUs (AMD EPYC, Intel Xeon).", "r²SCAN relaxation in VASP, 128 runs (164 atoms): 1,748 to 6,874 s each on 16 vCPUs (AMD EPYC, Intel Xeon).", "HSE06 single point in VASP, 4 runs (164 atoms): 1,313 to 2,103 s each on 16 vCPUs (AMD EPYC, Intel Xeon)."]}